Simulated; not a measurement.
{"property": "formation energy and charge levels of a defect in a 2D semiconductor or insulator", "host": "monolayer MoTe₂ (2H)", "formula": "MoTe2", "defect": "an adatom of Ti", "symbol": "Ti_ad", "series": ["Adatoms on monolayer MoTe₂, with what is put in changing", "Monolayers with Ti as an adatom, with the host changing"], "method": "Plane-wave PAW DFT in our DFT code, on a free-standing monolayer that repeats only in its plane, with no symmetry and no vibrations. r²SCAN+rVV10 made 125 rough relaxations in a cell of 36 sites at one k-point, from different sites, remade bonds, random moves and net spins, and from the lowest neutral shapes among 120 relaxations in the learned potential PET-MAD and in another. r²SCAN+rVV10 relaxed the lowest few at each charge in the main cell of 108 sites at Γ, and HSE06, which has no dispersion here, relaxed the lowest few of those, and each charge's shape at the next. r²SCAN+rVV10 also tried HSE06's lowest. rev-vdW-DF2 relaxed only r²SCAN+rVV10's lowest, or failing that HSE06's. Each of these three functionals has its own lattice, which is held. Forces were brought under 0.025 eV/Å. The charges from −2 to +2 were tried. The screened hybrid is a single point on HSE06's structure. It is r²SCAN with a share of exact exchange that follows the sheet's calculated screening, from 5% at short range to 100% at long range. Spin–orbit coupling is only in the values that name it, which are single points with any moment along the normal. Each listed charge's lowest state in the main cell was tested by our DFT code's search for lower electronic states. A charged cell is corrected to a lone defect by our own form of the dielectric-slab correction (after Komsa and others, Phys. Rev. X 4, 031044), with r²SCAN+rVV10's static polarisabilities and the far atoms' potentials.", "lab_check_and_known_error": "This kind missed its lab check for levels, sites and ionisation energies, and passed it for the type of doping. The levels were measured by tunnelling in Mo and W dichalcogenides on substrates, while these sheets are free, and are themselves uncertain by 0.1 to 0.35 eV. With spin–orbit shifts added, HSE06's one-electron levels missed 21 measured depths by 0.30 eV on average (14% of the gap, against a mark of 10%), mostly by being shallower, and ordered 87% of clearly different pairs rightly. Its charge transition levels missed 12 by 0.29 eV (15%), the screened hybrid's by 0.27 (14%), and both ordered only 55% rightly. HSE06 had the measured type of doping in 24 of 26 cases, and the site, shape or spin in 10 of 14, some of them measured on thicker crystals, and two hosts' ionisation energies missed by 3% on average. Before doubtful measurements were set aside those were 25 of 29, 10 of 15 and, for three hosts, 6%. No formation energy was checked against a measurement. In r²SCAN+rVV10, and mostly in Mo and W dichalcogenides, a cell about twice as large moved formation energies and levels by 0.02 eV on average (under 1% of the mean energy or gap), though a shallow carrier's can move by 0.2. In that functional VASP repeated 49 formation energies to 0.02 eV on average (0.7% of their mean size), and 99 levels to under 0.01 eV (0.3% of the gap). In 59 cases from across this kind, a search with three times the starts found an HSE06 state that was over 0.1 eV lower (4% of a typical gap) at 10 of 195 charges, by up to 0.85 eV, though at none in a Mo or W dichalcogenide.", "definitions": "A defect counts as named while its guests stay near their sites and no other atom leaves its own by most of a bond. Other defects of the same atoms, such as swaps, weren't searched in full. Charge transition levels are thermodynamic, between the lowest shapes and spins found at each charge, and include the weakly screened energy of charging a sheet in vacuum. Of the band gaps, only the screened hybrid's and G₀W₀'s have that energy too, so a level just beyond another method's edge (a negative depth) can be inside a free sheet's gap. The screened hybrid's depths can be a few tenths of an eV too large, as its gap is mostly wider than G₀W₀'s and lacks spin–orbit coupling. A substrate or a dielectric would narrow the gap, and make donors and acceptors shallower. A carrier spreads over the cell if its mean weight on the outer half of the atoms is over 60% of that on all. A charge that is only such a carrier isn't counted, and a method that doesn't hold a charge has no value for its levels. A defect that is positive at mid-gap acts as a donor, and one that is negative as an acceptor, while a neutral one may still be a deep trap. There two charges are given where a level lies within 0.1 eV, and a neutral defect's spread carrier counts as given up. The screening length is 2π times the in-plane polarisability. One-electron levels are Kohn–Sham eigenvalues above that method's valence band, aligned by the far atoms with no charge correction. They're among the ten bands on either side of the last filled one, less those that spread over the cell. Without spin or spin–orbit coupling each holds two electrons. HSE06's solid reservoirs have r²SCAN+rVV10's cells, which are scaled to its own minimum unless they hold layers, chains or molecules. In a limit that is rich in one of the host's elements, the monolayer sets the other's, and no further compound is considered. A method in which the monolayer is unstable against its elements has no such limits. Heights count from the bent sheet, and nearest atoms are in Å from the defect's middle, with z along the normal. Moments are Hirshfeld's. A small v is a vacancy.", "notes": ["In HSE06 and r²SCAN+rVV10 neutral Ti_ad is metastable, since the same atoms are lower as another defect, which is described at the end. No barrier between them was calculated, and no other neutral value is of that form.", "Ti_ad(0) has another spin within 0.05 eV in HSE06, so its spin is undecided.", "Ti_ad(0) has opposed moments in HSE06, which favours them, so it may be a broken-symmetry stand-in for the true spin state. Its largest moment is 2.3 μB there, and 2.3 in r²SCAN+rVV10.", "Ti_ad(-1) is counted, in r²SCAN+rVV10 and the runs that start from it, with a net spin of 5 μB.", "Ti_ad(-1) has opposed moments in HSE06, which favours them, so it may be a broken-symmetry stand-in for the true spin state. Its largest moment is 2.2 μB there, and 2.4 in r²SCAN+rVV10.", "In r²SCAN+rVV10 the level to the charge -2 lies well inside the conduction band, and isn't listed.", "In HSE06 the charge +2 is stable over less than 0.15 eV, which is within the method's error.", "In HSE06 and the screened hybrid the charge -1 is stable over less than 0.15 eV, which is within the method's error."], "host_values": {"lattice_constants_Å": {"HSE06": [3.512], "r²SCAN+rVV10": [3.54], "rev-vdW-DF2": [3.538]}, "bonds_in_HSE06_Å": {"Mo–Te": [2.7]}, "band_gap_eV": {"HSE06": 1.57, "screened hybrid": 1.9, "r²SCAN+rVV10": 1.17, "rev-vdW-DF2": 1.11, "r²SCAN+rVV10 with spin–orbit coupling": 1.04, "G₀W₀ from r²SCAN, on HSE06's structure": 1.67}, "valence_band_from_the_vacuum_eV": {"HSE06": -5.22, "screened hybrid": -5.4, "r²SCAN+rVV10": -5.08, "rev-vdW-DF2": -5.08, "r²SCAN+rVV10 with spin–orbit coupling": -4.95}, "static_screening_length_in_r²SCAN+rVV10_Å": 67.6, "carriers_trapped_by_the_perfect_sheet": {"about": "In the same cells and methods, the sheet with no defect was searched for a pair of holes or of electrons that traps itself, from joined atoms and broken bonds, and in HSE06 for a single carrier, from a few distortions. A positive depth means that they are lower trapped than in the band, and a negative one that the state is metastable. No barrier to trapping was calculated, and none of this was checked against a measurement.", "states": [{"carriers": "an electron", "structure_in_HSE06": "No bond is made or broken. The largest moment is 0.78 μB, on Mo.", "transition": "(0/-1)", "below_the_conduction_band_eV": {"HSE06": -0.06, "screened hybrid": 0.02}}, {"carriers": "two electrons", "structure_in_HSE06": "No bond is made or broken. The largest moment is 0.80 μB, on Mo.", "transition": "(0/-2)", "below_the_conduction_band_eV": {"HSE06": -0.33, "screened hybrid": -0.24}}]}, "formation_energy_eV_per_formula_unit": {"HSE06": -1.0, "r²SCAN+rVV10": -0.66, "rev-vdW-DF2": -0.53}}, "formation_energy_when_neutral_eV": {"caution": "Some of these results are doubtful; see the notes after them.", "from hcp Ti": {"HSE06": 2.7, "r²SCAN+rVV10": 3.03, "rev-vdW-DF2": 3.35}, "notes_on_the_results": {"caution": ["At the charge 0 the same atoms were 2.0 eV lower as another defect, in HSE06, which isn't counted."]}}, "energy_released_as_the_free_neutral_atom_joins_the_sheet_eV": {"HSE06": 1.39, "r²SCAN+rVV10": 1.85, "rev-vdW-DF2": 2.06}, "charge_with_the_Fermi_level_at_mid_gap": {"HSE06": "+1", "screened hybrid": "+1", "r²SCAN+rVV10": "+1", "rev-vdW-DF2": "+1 or 0"}, "charges_stable_within_the_gap": {"HSE06": [2, 1, 0, -1], "screened hybrid": [2, 1, 0, -1]}, "charge_transition_levels": [{"transition": "(+2/+1)", "caution": "Some of these results are doubtful; see the notes after them.", "from_the_vacuum_eV": {"HSE06": -5.11, "screened hybrid": -5.18, "r²SCAN+rVV10": -5.21, "rev-vdW-DF2": -5.31, "r²SCAN+rVV10 with spin–orbit coupling": -5.19}, "above_the_valence_band_eV": {"HSE06": 0.11, "screened hybrid": 0.22, "r²SCAN+rVV10": -0.13, "rev-vdW-DF2": -0.23, "r²SCAN+rVV10 with spin–orbit coupling": -0.25}, "below_the_conduction_band_eV": {"HSE06": 1.46, "screened hybrid": 1.68, "r²SCAN+rVV10": 1.31, "rev-vdW-DF2": 1.34, "r²SCAN+rVV10 with spin–orbit coupling": 1.28}, "notes_on_the_results": {"caution": ["At the charge +1 the same atoms were 0.4 eV lower as another defect, in r²SCAN+rVV10's rough search, which isn't counted."]}}, {"transition": "(+1/0)", "caution": "Some of these results are doubtful; see the notes after them.", "from_the_vacuum_eV": {"HSE06": -4.3, "screened hybrid": -4.27, "r²SCAN+rVV10": -4.38, "rev-vdW-DF2": -4.51, "r²SCAN+rVV10 with spin–orbit coupling": -4.36}, "above_the_valence_band_eV": {"HSE06": 0.92, "screened hybrid": 1.13, "r²SCAN+rVV10": 0.7, "rev-vdW-DF2": 0.57, "r²SCAN+rVV10 with spin–orbit coupling": 0.58}, "below_the_conduction_band_eV": {"HSE06": 0.65, "screened hybrid": 0.77, "r²SCAN+rVV10": 0.48, "rev-vdW-DF2": 0.54, "r²SCAN+rVV10 with spin–orbit coupling": 0.46}, "notes_on_the_results": {"caution": ["At the charge +1 the same atoms were 0.4 eV lower as another defect, in r²SCAN+rVV10's rough search, which isn't counted. At the charge 0 the same atoms were 2.0 eV lower as another defect, in HSE06, which isn't counted."]}}, {"transition": "(0/-1)", "caution": "Some of these results are doubtful; see the notes after them.", "from_the_vacuum_eV": {"HSE06": -3.79, "screened hybrid": -3.7, "r²SCAN+rVV10": -3.72, "rev-vdW-DF2": -3.84, "r²SCAN+rVV10 with spin–orbit coupling": -3.7}, "above_the_valence_band_eV": {"HSE06": 1.43, "screened hybrid": 1.7, "r²SCAN+rVV10": 1.36, "rev-vdW-DF2": 1.24, "r²SCAN+rVV10 with spin–orbit coupling": 1.24}, "below_the_conduction_band_eV": {"HSE06": 0.14, "screened hybrid": 0.21, "r²SCAN+rVV10": -0.18, "rev-vdW-DF2": -0.13, "r²SCAN+rVV10 with spin–orbit coupling": -0.2}, "notes_on_the_results": {"caution": ["In the screened hybrid the perfect sheet's own level for trapped electrons is deeper than this one or within 0.2 eV of it, so in this step the defect holds them little better, if at all. At the charge -1, r²SCAN+rVV10 has another shape or spin than HSE06, and rev-vdW-DF2 starts from that. At the charge 0 the same atoms were 2.0 eV lower as another defect, in HSE06, which isn't counted. At the charge -1 the same atoms were 1.6 eV lower as another defect, in r²SCAN+rVV10's rough search, which isn't counted."]}}], "agreement_of_the_methods": "HSE06, r²SCAN+rVV10 and rev-vdW-DF2 agree on the sign of the formation energy from the elements, and span 0.65 eV, or 19% of the largest. HSE06, screened hybrid, r²SCAN+rVV10 and rev-vdW-DF2 agree on its charge at mid-gap, though a level lies close to there. From the vacuum, the 4 functionals' (+2/+1) levels span 0.20 eV, or 13% of HSE06's gap. From the vacuum, the 4 functionals' (+1/0) levels span 0.24 eV, or 15% of HSE06's gap. From the vacuum, the 4 functionals' (0/-1) levels span 0.14 eV, or 9% of HSE06's gap.", "states": [{"charge": 2, "method": "HSE06", "net_spin_μB": 2, "structure": "One Ti lies 1.68 Å beyond the sheet's outer plane of atoms, in line with a site of Mo along the normal, with 3 Te at 2.73 Å and 1 Mo at 3.41 Å.", "largest_moments_μB": ["Ti 1.88", "Mo 0.08"], "Bader_charges_e": ["Ti +1.24"], "one_electron_levels_in_the_gap_eV": {"HSE06": ["1.16: up, empty, 41% on Mo, 30% on Te, 28% on Ti", "1.29 (×2): up, empty, 44% on Ti, 32% on Mo, 24% on Te", "1.37: down, empty, 67% on Mo, 24% on Te, 10% on Ti", "1.54 (×2): down, empty, 49% on Mo, 35% on Te, 17% on Ti"], "r²SCAN+rVV10 with spin–orbit coupling": ["0.58: empty", "0.64 (×2): empty", "0.88: empty", "0.96 (×3): empty", "0.99: empty", "1.03: empty"]}, "charge_correction_eV": 2.96, "nearest_atoms": ["Ti 0.00 0.00 3.52", "Te 1.84 -1.06 1.80", "Te 0.00 2.12 1.80", "Te -1.84 -1.06 1.80", "Mo 0.00 0.00 0.11"]}, {"charge": 1, "method": "HSE06", "net_spin_μB": 3, "structure": "One Ti lies 1.91 Å beyond the sheet's outer plane of atoms, in line with a site of Mo along the normal, with 3 Te at 2.82 Å and 1 Mo at 3.73 Å.", "largest_moments_μB": ["Ti 2.54", "Mo 0.16", "Te 0.06", "Te 0.06", "Te 0.06"], "Bader_charges_e": ["Ti +0.92"], "one_electron_levels_in_the_gap_eV": {"HSE06": ["0.25: up, filled, 82% on Ti, 9% on Mo, 9% on Te", "0.28 (×2): up, filled, 69% on Ti, 18% on Mo, 13% on Te", "1.44: up, empty, 58% on Mo, 27% on Te, 16% on Ti"], "r²SCAN+rVV10 with spin–orbit coupling": ["0.02: filled", "0.09: filled", "0.50: filled", "0.92: empty"]}, "charge_correction_eV": 0.79, "nearest_atoms": ["Ti 0.00 0.00 3.70", "Te -1.77 -1.02 1.76", "Te 0.00 2.04 1.76", "Te 1.77 -1.02 1.76", "Mo 0.00 0.00 -0.03"], "next_states_found": [{"higher_by_eV": {"HSE06": 0.11}, "net_spin_μB": 3, "structure": "One Ti lies 1.63 Å beyond the sheet's outer plane of atoms, in line with a site of Mo along the normal, with 3 Te at 2.71 Å and 1 Mo at 3.35 Å. Its moments are opposed (a broken-symmetry state), so this isn't a true gap between multiplets."}, {"higher_by_eV": {"HSE06": 0.16}, "net_spin_μB": 1, "structure": "One Ti lies 1.62 Å beyond the sheet's outer plane of atoms, in line with a site of Mo along the normal, with 3 Te at 2.71 Å and 1 Mo at 3.36 Å. Its moments are opposed (a broken-symmetry state), so this isn't a true gap between multiplets."}]}, {"charge": 0, "method": "HSE06", "net_spin_μB": 4, "structure": "One Ti lies 1.65 Å beyond the sheet's outer plane of atoms, in line with a site of Mo along the normal, with 3 Te at 2.70, 2.72 and 2.75 Å and 1 Mo at 3.38 Å.", "largest_moments_μB": ["Ti 2.29", "Mo 1.02", "Mo 0.76", "Mo -0.47", "Mo 0.14", "Mo 0.13", "Mo -0.12"], "Bader_charges_e": ["Ti +0.97"], "one_electron_levels_in_the_gap_eV": {"HSE06": ["0.52: up, filled, 64% on Mo, 28% on Te, 8% on Ti", "0.81: up, filled, 43% on Ti, 34% on Mo, 23% on Te", "0.12: down, filled, 71% on Mo, 29% on Te"], "r²SCAN+rVV10 with spin–orbit coupling": ["0.08: filled", "0.28: filled", "0.62: filled", "0.79: filled"]}, "nearest_atoms": ["Ti 0.00 0.00 3.49", "Te 1.75 -1.06 1.73", "Te -1.85 -1.03 1.78", "Te -0.05 2.27 1.95", "Mo -0.06 0.22 0.12"], "next_states_found": [{"higher_by_eV": {"HSE06": 0.02}, "net_spin_μB": 2, "structure": "One Ti lies 1.74 Å beyond the sheet's outer plane of atoms, in line with a site of Mo along the normal, with 3 Te at 2.75 (×2) and 2.77 Å and 1 Mo at 3.49 Å. Its moments are opposed (a broken-symmetry state), so this isn't a true gap between multiplets."}, {"higher_by_eV": {"HSE06": 0.08}, "net_spin_μB": 4, "structure": "One Ti lies 1.88 Å beyond the sheet's outer plane of atoms, in line with a site of Mo along the normal, with 3 Te at 2.81 Å and 1 Mo at 3.67 Å."}]}, {"charge": -1, "method": "HSE06", "net_spin_μB": 3, "structure": "One Ti lies 1.61 Å beyond the sheet's outer plane of atoms, in line with a site of Mo along the normal, with 3 Te at 2.69, 2.72 and 2.75 Å and 1 Mo at 3.35 Å.", "largest_moments_μB": ["Ti 2.24", "Mo 1.08", "Mo -0.95", "Mo -0.84", "Mo 0.58", "Mo 0.51", "Mo 0.26"], "Bader_charges_e": ["Ti +0.96"], "one_electron_levels_in_the_gap_eV": {"HSE06": ["0.19: up, filled, 68% on Mo, 31% on Te", "0.65: up, filled, 66% on Mo, 28% on Te, 6% on Ti", "0.85: up, filled, 37% on Mo, 37% on Ti, 25% on Te", "0.15: down, filled, 71% on Mo, 28% on Te", "0.51: down, filled, 69% on Mo, 31% on Te"], "r²SCAN+rVV10 with spin–orbit coupling": ["0.13: filled", "0.21: filled", "0.32: filled", "0.68 (×2): filled", "0.80: filled"]}, "charge_correction_eV": 0.53, "nearest_atoms": ["Ti 0.00 0.00 3.44", "Te 0.00 2.07 1.72", "Te 1.79 -1.10 1.72", "Te -1.98 -1.18 1.94", "Mo -0.21 -0.13 0.11"], "next_states_found": [{"higher_by_eV": {"HSE06": 0.07}, "net_spin_μB": 5, "structure": "One Ti lies 1.69 Å beyond the sheet's outer plane of atoms, in line with a site of Mo along the normal, with 3 Te at 2.70, 2.78 and 2.82 Å and 1 Mo at 3.45 Å. Its moments are opposed (a broken-symmetry state), so this isn't a true gap between multiplets."}, {"higher_by_eV": {"HSE06": 0.1}, "net_spin_μB": 1, "structure": "One Ti lies 1.71 Å beyond the sheet's outer plane of atoms, in line with a site of Mo along the normal, with 3 Te at 2.76 Å and 1 Mo at 3.48 Å. Its moments are opposed (a broken-symmetry state), so this isn't a true gap between multiplets."}]}], "lowest_neutral_shapes_of_the_search": [{"method": "r²SCAN+rVV10, roughly, in the small cell", "above_the_lowest_eV": 0.0, "net_spin_μB": 4, "structure": "One Ti lies 1.70 Å beyond the sheet's outer plane of atoms, in line with a site of Mo along the normal, with 3 Te at 2.72 and 2.74 (×2) Å and 1 Mo at 3.43 Å."}, {"method": "r²SCAN+rVV10, roughly, in the small cell", "above_the_lowest_eV": 0.23, "net_spin_μB": 0, "structure": "One Ti lies 1.72 Å from the sheet's middle plane, in a hollow, with 3 Mo at 2.39 and 2.95 (×2) Å and 4 Te at 2.55 (×2), 2.75 and 3.02 Å. Of the host's atoms, these have drawn together: Te–Te from 3.54 to 3.12 Å (×2). Of the host's atoms, these have drawn apart: Mo–Te from 2.72 to 3.84 Å (×2)."}, {"method": "r²SCAN+rVV10, roughly, in the small cell", "above_the_lowest_eV": 0.26, "net_spin_μB": 4, "structure": "One Ti lies 2.11 Å beyond the sheet's outer plane of atoms, in a hollow, with 3 Te at 2.90 (×2) and 2.98 Å."}, {"method": "r²SCAN+rVV10, roughly, in the small cell", "above_the_lowest_eV": 0.34, "net_spin_μB": 4, "structure": "One Ti lies 1.91 Å beyond the sheet's outer plane of atoms, in a hollow, with 3 Te at 2.83 Å."}], "the_same_neutral_atoms_as_another_defect": {"lower_by_eV": {"HSE06": 2.0, "r²SCAN+rVV10": 2.22}, "method": "HSE06", "net_spin_μB": 0, "structure": "One Mo lies in the sheet's middle plane, in a hollow, with 2 Mo at 2.56 and 2.59 Å, 6 Te at 2.67 (×2), 2.72 (×2) and 2.82 (×2) Å and 1 Ti at 2.88 Å. One Ti lies in the sheet's middle plane, in a hollow, with 4 Mo at 2.58, 2.78, 2.88 and 3.64 Å and 6 Te at 2.64 (×2), 2.79 (×2) and 3.01 (×2) Å. A site of Mo is empty, and around it Te–Te is 3.60, 3.66, 3.77 (×2), 3.84 (×4) and 3.87 Å, against 3.51 and 3.57 Å in the perfect sheet."}, "run_times": ["r²SCAN+rVV10 single point in our DFT code (36 atoms): 14 s on 4 vCPUs (AMD EPYC).", "r²SCAN+rVV10 rough relaxations of the search, up to eight in turn, in our DFT code, 22 runs (37 atoms): 139 to 18,928 s each on 4 vCPUs (AMD EPYC, Intel Xeon).", "relaxations with a learned potential, and not DFT (37 atoms): 3 s on one shared H100.", "relaxations with the learned potential PET-MAD, and not DFT (37 atoms): 63 s on 16 vCPUs (Intel Xeon).", "r²SCAN+rVV10 single point in our DFT code, 6 runs (108 to 109 atoms): 43 to 164 s each on 16 vCPUs (AMD EPYC).", "r²SCAN+rVV10 relaxation in our DFT code, 21 runs (109 atoms): 73 to 1,584 s each on 16 vCPUs (AMD EPYC, Intel Xeon).", "HSE06 single point in our DFT code (108 atoms): 14 s on one H100.", "HSE06 relaxation in our DFT code, 17 runs (109 atoms): 19 to 57 s each on one H200.", "HSE06 relaxation in our DFT code (109 atoms): 37 s on one H100.", "r²SCAN+rVV10 search for a lower electronic state in our DFT code, 6 runs (109 atoms): 203 to 1,278 s each on 16 vCPUs (AMD EPYC, Intel Xeon).", "HSE06 search for a lower electronic state in our DFT code, 4 runs (109 atoms): 42 to 139 s each on one H200.", "screened hybrid single point in our DFT code (108 atoms): 31 s on one H200.", "screened hybrid single point with a search for a lower electronic state in our DFT code, 4 runs (109 atoms): 116 to 199 s each on one H200.", "rev-vdW-DF2 single point in our DFT code (108 atoms): 26 s on 16 vCPUs (AMD EPYC).", "rev-vdW-DF2 relaxation with a search for a lower electronic state in our DFT code, 4 runs (109 atoms): 206 to 386 s each on 16 vCPUs (AMD EPYC).", "r²SCAN+rVV10 spin–orbit single point in our DFT code (108 atoms): 15 s on one H200.", "r²SCAN+rVV10 spin–orbit single point with a search for a lower electronic state in our DFT code, 3 runs (109 atoms): 43 to 70 s each on one H200.", "HSE06 search for a lower electronic state in our DFT code (109 atoms): 56 s on one H100.", "HSE06 search for a lower electronic state in our DFT code (109 atoms): 3,888 s on 32 vCPUs (AMD EPYC).", "r²SCAN+rVV10 spin–orbit single point with a search for a lower electronic state in our DFT code (109 atoms): 84 s on one H100."]}